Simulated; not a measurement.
{"formula": "AgCd2AlTe4", "space_group": "I-42m", "property": "spin–orbit splittings at the band edges", "method": {"name": "r²SCAN with spin–orbit coupling", "program": "dft", "known_error": "In our tests on 11 semiconductors with no atom heavier than tellurium, r²SCAN's split-off energies were typically 5% under the measured ones (in Carrier and Wei, arXiv:cond-mat/0403409), while its gaps are usually too narrow, and its spin splittings have had only one test against measurement (Sakano et al., arXiv:1205.3005)."}, "notes": ["The bands, and so the gap, were made self-consistent with spin–orbit coupling, with no atom moved.", "Coordinates of k are in the reciprocal axes of the conventional cell.", "The remaining notes are on the crystal's structure and ground state.", "r²SCAN+rVV10 puts Cu's and Ag's filled d levels too high, so such a compound's gap is typically 0.6 to 1.1 eV too narrow, and can close.", "With spin–orbit coupling a gap in r²SCAN+rVV10 is usually too narrow, so it needn't be nearer the real one than the gap without."], "values": {"r²SCAN_gap_without_the_coupling_eV": 1.45, "r²SCAN_gap_with_the_coupling_eV": 1.25, "valence_top_at": "near k = (0.02, 0, 0)", "conduction_bottom_at": "Γ", "valence_split_off_energy_eV": 0.71, "valence_spin_splitting_meV": 13, "valence_spin_splitting_coefficient_α_eV_Å": 0.28, "conduction_spin_splitting_meV": 0, "conduction_spin_splitting_coefficient_α_eV_Å": "under 0.05"}, "structure": {"cell": {"a": 6.431, "c": 12.524}, "sites": [["Ag", "2a", 0, 0, 0], ["Cd", "4d", 0, 0.5, 0.25], ["Al", "2b", 0, 0, 0.5], ["Te", "8i", 0.239, 0.239, 0.3825]], "relaxed_in": "r²SCAN+rVV10", "starting_structure": "a calculated one, made by putting other elements into a structure from the Materials Project or the Crystallography Open Database and relaxing it with the learned potential PET-OMat"}, "ground_state": {"method": "r²SCAN+rVV10", "program": "dft", "energy_above_hull_meV_per_atom": 1, "magnetic_order": "none"}, "notes_on_the_results": {"notes": ["Without the coupling, the valence edge at Γ has three levels within 99 meV. With it, the second pair of levels there lies 59 meV lower than the first, and the third 742 meV lower. That fits one threefold level which the crystal field has split, with a split-off energy of 708 meV, though the levels' orbitals weren't examined.", "Without the coupling, the conduction edge isn't a threefold level that lies clear of the other bands, so it gets no split-off energy.", "Spins at the valence edge: the band's two branches lie 13 meV apart. The edge lies 0.020 Å⁻¹ from Γ, where time reversal makes them meet, and 2.1 meV higher than the band there. Near Γ they part by 2αk, with a linear coefficient α of 0.28 eV Å across [0 0 1] and next to nothing along it. The spins turn the opposite way to k as k goes round the point, in Dresselhaus's pattern. Their component along any one axis makes up at most 50% of their squared length, with each direction of k weighted by its splitting squared.", "Spins at the conduction edge: the band's two branches lie within 1 meV of each other. Near Γ they have no splitting that is linear in k, or one with a coefficient under 0.05 eV Å."]}, "run_times": {"this_property": ["r²SCAN single point, 2 runs (8 atoms): 5 s (32 k-points) and 10 s (147 k-points) on 4 vCPUs (AMD EPYC).", "r²SCAN single point with band energies, 2 runs (8 atoms, 32 k-points): 7 s (bands at 3 k-points) and 20 s (bands at 39 k-points) on 4 vCPUs (AMD EPYC).", "r²SCAN+SOC single point with band energies (8 atoms, 32 k-points, with a search for the band edges): 2.2 min on 16 vCPUs (AMD EPYC).", "Together these used 38 vCPU-minutes."]}}